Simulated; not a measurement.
{"formula": "IrBi2", "space_group": "C2/m", "property": "relaxed structure and formation energy", "method": {"name": "r²SCAN+rVV10", "program": "dft", "known_error": "On layered crystals in our tests, it missed measured formation enthalpies by 0.08 eV per atom and volumes by 1.9% on average. Its competing phases and elements may have used any of our builds. Put on one zero, their energies agreed within 0.13 meV per atom in nine of ten, but about one magnetic run in fifty ended in another state."}, "notes": ["A learned potential took the relaxation's first steps, and DFT finished it. No distortion of lower symmetry was looked for, except any that an order of spins or orbitals brings, so the crystal may be unstable against one.", "The values with spin–orbit coupling rest on a further run, with no atom moved. All the others leave it out. In our tests on four compounds of Pb, formation energies lay 0.12 eV per atom below measured enthalpies on average without the coupling, and 0.03 below with it.", "The hull is built from a list of measured and predicted phases of these elements, in the same method. Most of those were relaxed by a learned potential and then loosely by DFT, which in a few left the potential's cell as it was.", "In our tests the cohesive energies of 22 transition metals missed by 0.4 eV per atom on average, and a compound carries its elements' errors in proportion.", "Without spin–orbit coupling, which lowers free atoms of Tl, Pb, Bi and Po, the cohesive energy is too high.", "The states at the Fermi level are averaged over about 0.1 eV.", "A label such as Bi1 counts that element's sites, in the structure's order.", "The formation energy is relative to fcc Ir and rhombohedral Bi."], "structure": {"cell": {"a": 13.307, "b": 4.043, "c": 6.083, "beta": 109.47}, "sites": [["Ir", "4i", 0.2363, 0, 0.3141], ["Bi", "4i", 0.1525, 0, 0.8251], ["Bi", "4i", 0.4059, 0, 0.714]], "relaxed_in": "r²SCAN+rVV10", "before_relaxation": {"source": "a calculated one from the Alexandria database", "space_group": "C2/m", "cell": {"a": 13.342, "b": 4.142, "c": 6.029, "beta": 105.5}, "sites": [["Ir", "4i", 0.2353, 0, 0.3234], ["Bi", "4i", 0.1558, 0, 0.8325], ["Bi", "4i", 0.4061, 0, 0.7038]]}}, "values": {"formation_energy_eV_per_atom": -0.014, "energy_above_hull_meV_per_atom": 46, "cohesive_energy_eV_per_atom": 4.24, "band_gap_eV": 0.0, "states_at_fermi_level_per_eV_per_atom": 0.43, "unenhanced_sommerfeld_coefficient_mJ_per_K2_per_mol_of_atoms": 1.02, "density_g_per_cm3": 13.13, "volume_Å3_per_atom": 25.71, "magnetic_order": "none", "formation_energy_with_spin_orbit_eV_per_atom": 0.057, "band_gap_with_spin_orbit_eV": 0.0, "states_at_fermi_level_with_spin_orbit_per_eV_per_atom": 0.49, "dimensions_of_bonding": 2, "is_polar": false, "nearest_neighbours_Å": {"Ir–Bi": 2.71}, "neighbours": {"Ir": "6 Bi at 2.71 to 2.81 Å and 2 Ir at 2.96 Å", "Bi1": "3 Ir (2 at 2.80 and 1 at 2.81 Å) [trigonal pyramid]", "Bi2": "3 Ir (1 at 2.71 and 2 at 2.73 Å)"}, "shortest_distances_of_other_pairs_Å": {"Bi–Bi": 3.42}, "lowest_mixture_of_other_formulas": [{"formula": "IrBi3", "space_group": "Im-3", "share_of_atoms": 0.889, "formation_energy_eV_per_atom": -0.052, "structure_is_by_analogy": true}, {"formula": "Ir", "share_of_atoms": 0.111}], "energy_above_that_mixture_meV_per_atom": 32}, "measured": ["Measured on Bi2Ir (phase not stated): band gap 0 eV (a metal, no gap).", "Measured on Bi2Ir (monoclinic, P21/c): band gap 0 eV (a metal, no gap)."], "notes_on_the_results": {"notes": ["The strongest bonds, judged by their lengths, form layers, and the shortest contact between those is Bi–Bi at 3.54 Å.", "The crystal lies 46 meV per atom above another structure of this formula, one from the Materials Project in space group P2_1/c. That structure has a formation energy of −0.060 eV per atom and 24.7 Å³ per atom, and is listed with 12 atoms in its primitive cell. On its own mesh of k-points, that structure's gap is zero in r²SCAN+rVV10. The Materials Project or the COD lists a sample in that space group.", "No lower state came from starting with parallel or opposed spins."]}, "run_times": {"relaxation_and_ground_state": ["The learned potential PET-MAD, first guess at the structure, which DFT may not use (6 atoms): 14 s on 4 vCPUs (AMD EPYC).", "r²SCAN+rVV10 single point, 4 runs (6 atoms): from 8 s (225 k-points, light settings) to 10 s (240 k-points, light settings) on 4 vCPUs (Intel Xeon), summing to 36 s.", "r²SCAN+rVV10 single point, 8 runs (spin-polarised, light settings): from 6 s (6 atoms, 225 k-points) to 13 s (12 atoms, 120 k-points) on 16 vCPUs (AMD EPYC), summing to 73 s.", "r²SCAN+rVV10 relaxation, 2 runs (6 atoms): 16 s (240 k-points, 9 steps) and 20 s (576 k-points, 7 steps) on 16 vCPUs (AMD EPYC).", "r²SCAN+rVV10 single point with band energies (6 atoms, 336 k-points, bands at 431 k-points): 12 s on 16 vCPUs (AMD EPYC).", "r²SCAN+rVV10 single point with density of states (6 atoms, 135 k-points, 1,080-point k-mesh for the density of states): 12 s on 16 vCPUs (AMD EPYC).", "r²SCAN+rVV10+SOC single point with density of states (6 atoms, 135 k-points, 1,080-point k-mesh for the density of states): 35 s on 16 vCPUs (AMD EPYC).", "Together these used 48 vCPU-minutes."]}}